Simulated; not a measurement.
{"formula": "EuIrGe3", "space_group": "I4mm", "property": "relaxed structure and ground state", "method": {"name": "optB88-vdW", "program": "VASP 6.6.1", "in_general": "The crystal is relaxed with density functional theory in VASP, a plane-wave PAW code, using optB88-vdW, a nonlocal van der Waals functional, with spin. DFT starts from a learned potential's guess (PET-MAD or PET-OMat) where that lies near the starting structure, and from the starting structure too where the guess goes far. A few collinear magnetic orders are tried wherever a moment survives, and the relaxation keeps the starting symmetry unless such an order lowers it. All this is at 0 K, for perfectly ordered crystals, without zero-point energy, spin–orbit coupling or a Hubbard U. VASP gives the energies, forces and stresses, and our own optimiser moves the atoms and the cell, with the stress corrected for the finite cutoff."}, "notes": ["Eu's 4f electrons are in the valence. Functionals often place such levels poorly, and we haven't tested optB88-vdW on them."], "values": {"volume_Å3_per_atom": 20.16, "density_g_per_cm3": 9.26, "formation_energy_eV_per_atom": -0.611, "band_gap_eV": 0.0, "magnetic_order": "antiferromagnetic", "net_spin_moment_μB_per_formula_unit": 0.0, "largest_atomic_spin_moment_μB": 6.71}, "structure": {"cell": {"a": 4.469, "c": 10.093}, "sites": [["Eu", "2a", 0, 0, 0], ["Ir", "2a", 0, 0, 0.3472], ["Ge", "2a", 0, 0, 0.5847], ["Ge", "4b", 0, 0.5, 0.2426]], "relaxed_in": "optB88-vdW", "starting_structure": "a calculated one from the Materials Project", "before_relaxation": {"space_group": "I4mm", "cell": {"a": 4.472, "c": 10.135}, "sites": [["Eu", "2a", 0, 0, 0], ["Ir", "2a", 0, 0, 0.3474], ["Ge", "2a", 0, 0, 0.584], ["Ge", "4b", 0, 0.5, 0.2447]]}}, "notes_on_the_results": {"notes": ["Relaxed EuIrGe₃: space group I4mm, 5 atoms in the primitive cell, 20.16 Å³ per atom, 9.26 g/cm³", "Neighbours: Eu has 12 Ge (4 at 3.27, 4 at 3.31 and 4 at 3.43 Å) and 5 Ir (1 at 3.50 and 4 at 3.52 Å). Ir has 5 Ge (1 at 2.40 and 4 at 2.47 Å) and 5 Eu (1 at 3.50 and 4 at 3.52 Å). Ge1 has 1 Ir at 2.40 Å, 4 Ge at 2.74 Å and 4 Eu at 3.27 Å. Ge2 has 2 Ir at 2.47 Å (129° apart), 2 Ge at 2.74 Å and 4 Eu (2 at 3.31 and 2 at 3.43 Å) [4 more Ge at 3.16 Å].", "Formation energy: −0.611 eV per atom, from bcc Eu (space group Im-3m, antiferromagnetic in optB88-vdW), fcc Ir (space group Fm-3m) and Ge (space group Fd-3m).", "Magnetism: undecided, since the lowest states are too close to rank with confidence. One has a net moment of 6.8 μB per formula unit, and the results here are for another, which is antiferromagnetic, with no net moment. Spins are opposed in half of the Eu–Eu pairs at 4.47 Å and in half at 5.95 Å. The spins form alternating (101) layers, 4.1 Å apart. The moments within atomic spheres, whose radii are about 0.4 of each atom's shortest bond and so grow with it, are Eu ±6.71 μB.", "This is the lowest state found from four collinear starts. On the structure relaxed from parallel spins, rougher runs with fewer k-points give the states these energies in meV per Eu, by the share of Eu–Eu pairs that are opposed: this order (half at 4.46 Å and half at 5.96 Å), −7.6; none at 4.46 Å and all at 5.96 Å, −3.2; all at 4.46 Å and half at 5.96 Å, −2.7; parallel, 0. With each relaxed and with the full k-points, this state lies 5.9 meV per Eu below parallel spins.", "Band gap (optB88-vdW): none, so it is a metal. The density of states at the Fermi level, averaged over about 0.1 eV, is 0.50 per eV per atom."]}, "run_times": {"this_calculation": ["VASP, optB88-vdW single point, 8 runs (spin-polarised): from 42 s (5 atoms, 75 k-points, light settings) to 11 min (10 atoms, 256 k-points) on 16 vCPUs (AMD EPYC), summing to 28 min.", "The learned potential PET-OMat, finite-difference Hessian to precondition DFT's relaxation, 3 runs: from 7 s (5 atoms) to 13 s (10 atoms) on 4 vCPUs (AMD EPYC), summing to 28 s.", "VASP, optB88-vdW relaxation, 3 runs (spin-polarised): from 3.2 min (5 atoms, 200 k-points, 4 steps) to 36 min (10 atoms, 256 k-points, 4 steps) on 16 vCPUs, summing to 45 min.", "VASP, optB88-vdW single point with band energies (10 atoms, 256 k-points, bands at 164 k-points, spin-polarised): 29 min on 16 vCPUs (AMD EPYC).", "Together these used 27 vCPU-hours."]}}